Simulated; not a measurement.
{"formula": "Sc2MgPt2", "space_group": "P4/mbm", "property": "optical response and colour of a metal", "method": {"name": "r²SCAN", "program": "dft", "known_error": "In our tests on 21 metals, its reflectance near 633 nm missed the measured one by 4 percentage points in the median, but by 19 to 28 in copper, TiN and AuAl₂, and in an earlier test by 38 in VN."}, "notes": ["The spectrum is that of independent particles, without local fields or spin–orbit coupling. The free electrons' damping isn't calculated, but taken as 0.1 eV. The transitions between bands are smeared by 0.1 eV, and their lifetimes, which would smooth peaks and dips, are left out.", "A reflectance is a flat surface's at normal incidence, and the colour is that of its mirror reflection in daylight. They and ε are means over polarisations. The film is free-standing and has that mean ε, and the sunlight is AM1.5G. The sphere is far smaller than the wavelength, and a value for a range is a mean over photon energy.", "The lowest plasmon is taken as the first energy at which ε₁ rises through zero with an ε₂ under 2, or under 5 if that zero is sharp. The strongest peak of energy loss can lie far higher. Over 8 eV ε₁ often grazes zero, so the plasmon can be many eV wide, and another zero could have counted. Its energy hasn't been tested against measurement."], "structure": {"cell": {"a": 7.432, "c": 3.447}, "sites": [["Sc", "4g", 0.1586, 0.6586, 0], ["Mg", "2b", 0, 0, 0.5], ["Pt", "4h", 0.3602, 0.8602, 0.5]], "relaxed_in": "r²SCAN", "starting_structure": "a calculated one from the Open Quantum Materials Database"}, "values": {"unscreened_plasma_energy_of_free_electrons_eV": 4.34, "least_unscreened_plasma_energy_over_polarisations_eV": 3.55, "polarisation_of_plasmon_and_onset": "across c", "lowest_plasmon_eV": 11.51, "interband_onset_eV": null, "reflectance_percent": {"450 nm": 47, "550 nm": 50, "633 nm": 61, "650 nm": 62}, "permittivity_at_633_nm": {"ε1": -8.5, "ε2": 13}, "interband_ε2": {"0.5 eV": 85, "0.75 eV": 49, "1 eV": 38, "1.25 eV": 26, "1.5 eV": 19, "2 eV": 12, "3 eV": 12, "5 eV": 8.0}, "plasmonic_quality_−ε1/ε2_at_633_nm": 0.66, "colour_CIELAB": {"L*": 77, "a*": 5, "b*": 5, "C*": 7}, "sunlight_absorbed_by_an_opaque_piece_percent": 38, "daylight_through_a_10_nm_film_percent": 36, "width_of_hyperbolic_range_eV": 0.0, "absorption_of_a_small_sphere_in_water_um2_per_um3": {"400 to 700 nm": 21, "700 to 1350 nm": 5.5}, "mean_interband_ε2_from_800_to_2500_nm": 39}, "ground_state": {"method": "r²SCAN", "program": "dft", "energy_above_hull_meV_per_atom": 19, "magnetic_order": "none"}, "notes_on_the_results": {"notes": ["The free electrons' plasma energy is 4.34 eV (4.7 across c and 3.6 along c). The plasmon is given for light polarised across c, where the crystal conducts best. That polarisation's ε₁ first rises through zero at 2.22 eV, but with an ε₂ of 11 that is too damped to count as a plasmon. The lowest zero that is sharp, or has little loss, is the plasmon at 11.51 eV.", "Up to 8 eV, the mean ε₂ of the transitions between bands has a local peak of 9.7 at 4.4 eV. For light polarised across c, the ε₂ of the transitions between bands is already over 1 at 0.3 eV, the lowest energy that is looked at, so no onset is given. A clear window, in which it stays under 1 just above the plasmon, is looked for only where the plasmon lies under 5 eV.", "At 633 nm, by axis, ε is −4.7 + 11i across c and −16 + 18i along c. Depending on the polarisation, it reflects 54% across c and 73% along c, a contrast of 18 points by the unrounded values.", "The absorption of a small sphere of it in water has no strong, clear peak between 0.5 and 5 eV, but rises to 58 μm² per μm³ by 5 eV. The sphere's plasmon needs ε₁ near −3.5 and a small ε₂.", "From 3.67 eV to 4.50 eV, ε₁ is negative for one polarisation and positive for another, and that is the widest of several such stretches. But to count as hyperbolic it has to be larger in size than ε₂ in both, and no such range is 0.05 eV wide. Within that stretch it comes nearest at 3.84 eV, where ε is 1.4 + 7.8i across c and −1.8 + 9.0i along c."]}, "run_times": {"this_property": ["r²SCAN single point with independent-particle optics (10 atoms, 288 k-points, 144-point k-mesh for the optics, 166 bands, k·p interpolation between the k-points): 94 s on 4 vCPUs (AMD EPYC)."]}}